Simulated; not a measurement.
{"formula": "SrLaPd2As2", "space_group": "P-3m1", "property": "relaxed structure and formation energy", "method": {"name": "r²SCAN", "program": "dft", "known_error": "On compounds other than oxides and halides in our tests, it missed measured formation enthalpies by 0.06 eV per atom and volumes by 1.6% on average. Its competing phases and elements may have used any of our builds. Put on one zero, their energies agreed within 0.13 meV per atom in nine of ten, but about one magnetic run in fifty ended in another state."}, "notes": ["A learned potential took the relaxation's first steps, and DFT finished it. No distortion of lower symmetry was looked for, except any that an order of spins or orbitals brings, so the crystal may be unstable against one.", "The hull is built from a list of measured and predicted phases of these elements, in the same method. Most of those were relaxed by a learned potential and then loosely by DFT, which in a few left the potential's cell as it was.", "In our tests the cohesive energies of 22 transition metals missed by 0.4 eV per atom on average, and a compound carries its elements' errors in proportion.", "The states at the Fermi level are averaged over about 0.1 eV.", "Our list of phases has no other structure of this formula, so none was compared."], "structure": {"cell": {"a": 4.346, "c": 8.469}, "sites": [["Sr", "1a", 0, 0, 0], ["La", "1b", 0, 0, 0.5], ["Pd", "2d", "1/3", "2/3", 0.256], ["As", "2d", "1/3", "2/3", 0.7389]], "relaxed_in": "r²SCAN", "before_relaxation": {"source": "a calculated one from the Alexandria database", "space_group": "P-3m1", "cell": {"a": 4.372, "c": 8.492}, "sites": [["Sr", "1a", 0, 0, 0], ["La", "1b", 0, 0, 0.5], ["Pd", "2d", "1/3", "2/3", 0.2558], ["As", "2d", "1/3", "2/3", 0.7358]]}}, "values": {"formation_energy_eV_per_atom": -1.261, "energy_above_hull_meV_per_atom": 0, "cohesive_energy_eV_per_atom": 4.54, "band_gap_eV": 0.0, "states_at_fermi_level_per_eV_per_atom": 0.24, "unenhanced_sommerfeld_coefficient_mJ_per_K2_per_mol_of_atoms": 0.57, "density_g_per_cm3": 7.06, "volume_Å3_per_atom": 23.09, "magnetic_order": "none", "dimensions_of_bonding": 3, "is_polar": false, "nearest_neighbours_Å": {"Pd–As": 2.51, "La–As": 3.22, "Sr–Pd": 3.32}, "neighbours": {"Sr": "6 Pd at 3.32 Å and 6 As at 3.34 Å [SrAs₆ octahedron, angles 81 to 99°]", "La": "6 As at 3.22 Å and 6 Pd at 3.25 Å [LaAs₆ octahedron, angles 85 to 95°]", "Pd": "3 As at 2.51 Å, 3 La at 3.25 Å and 3 Sr at 3.32 Å [PdAs₃ trigonal plane]", "As": "3 Pd at 2.51 Å, 3 La at 3.22 Å and 3 Sr at 3.34 Å"}, "lowest_mixture_of_other_formulas": [{"formula": "LaPdAs", "space_group": "P6_3/mmc", "share_of_atoms": 0.5, "formation_energy_eV_per_atom": -1.398, "structure_is_from": "the Materials Project"}, {"formula": "SrPdAs", "space_group": "I4_1md", "share_of_atoms": 0.5, "formation_energy_eV_per_atom": -1.082, "structure_is_from": "OQMD"}], "energy_above_that_mixture_meV_per_atom": -21}, "notes_on_the_results": {"notes": ["Through its 6 As, Sr shares faces with 2 La, edges with 6 Sr and 6 Pd, and corners with 12 La and 6 Pd. Through its 6 As, La shares faces with 2 Sr, edges with 6 La and 6 Pd, and corners with 12 Sr and 6 Pd. Through its 3 As, Pd shares edges with 3 Sr and 3 La, and corners with 3 Sr, 3 La and 6 Pd (Pd–As–Pd 120°).", "The formation energy is relative to fcc Sr (ferromagnetic in r²SCAN, unlike the real metal; the moments lower that metal by about 8 meV per Sr atom), double hcp La, fcc Pd (ferromagnetic in r²SCAN, unlike the real metal; the moments lower that metal by about 10 meV per Pd atom) and black As (not its usual form).", "The relaxed crystal is itself among the listed phases, one from Alexandria.", "No lower state came from starting with parallel spins."]}, "run_times": {"relaxation_and_ground_state": ["The learned potential PET-MAD, first guess at the structure, which DFT may not use (6 atoms): 11 s on 4 vCPUs (AMD EPYC).", "r²SCAN single point, 5 runs (6 atoms): from 7 s (288 k-points, light settings) to 14 s (882 k-points) on 4 vCPUs (AMD EPYC), summing to 54 s.", "r²SCAN relaxation (6 atoms, 375 k-points, 5 steps): 16 s on 4 vCPUs (AMD EPYC).", "r²SCAN single point with band energies (6 atoms, 405 k-points, bands at 208 k-points): 24 s on 4 vCPUs (AMD EPYC).", "Together these used 7.0 vCPU-minutes."]}}